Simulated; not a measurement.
{"formula": "Ti6AlC4", "space_group": "Cmcm", "property": "optical response and colour of a metal", "method": {"name": "r²SCAN", "program": "dft", "known_error": "In our tests on 21 metals, its reflectance near 633 nm missed the measured one by 4 percentage points in the median, but by 19 to 28 in copper, TiN and AuAl₂, and in an earlier test by 38 in VN."}, "notes": ["The spectrum is that of independent particles, without local fields or spin–orbit coupling. The free electrons' damping isn't calculated, but taken as 0.1 eV. The transitions between bands are smeared by 0.1 eV, and their lifetimes, which would smooth peaks and dips, are left out.", "A reflectance is a flat surface's at normal incidence, and the colour is that of its mirror reflection in daylight. They and ε are means over polarisations. The film is free-standing and has that mean ε, and the sunlight is AM1.5G. The sphere is far smaller than the wavelength, and a value for a range is a mean over photon energy.", "The lowest plasmon is taken as the first energy at which ε₁ rises through zero with an ε₂ under 2, or under 5 if that zero is sharp. The strongest peak of energy loss can lie far higher. Over 8 eV ε₁ often grazes zero, so the plasmon can be many eV wide, and another zero could have counted. Its energy hasn't been tested against measurement."], "values": {"unscreened_plasma_energy_of_free_electrons_eV": 3.11, "least_unscreened_plasma_energy_over_polarisations_eV": 2.44, "polarisation_of_plasmon_and_onset": "along a", "lowest_plasmon_eV": 20.88, "interband_onset_eV": null, "reflectance_percent": {"450 nm": 47, "550 nm": 47, "633 nm": 48, "650 nm": 49}, "permittivity_at_633_nm": {"ε1": 6.5, "ε2": 19}, "interband_ε2": {"0.5 eV": 28, "0.75 eV": 30, "1 eV": 26, "1.25 eV": 23, "1.5 eV": 19, "2 eV": 18, "3 eV": 15, "5 eV": 10}, "colour_CIELAB": {"L*": 74, "a*": 1, "b*": 0, "C*": 1}, "sunlight_absorbed_by_an_opaque_piece_percent": 49, "daylight_through_a_10_nm_film_percent": 25, "width_of_hyperbolic_range_eV": 0.0, "absorption_of_a_small_sphere_in_water_um2_per_um3": {"400 to 700 nm": 13, "700 to 1350 nm": 5.4}, "mean_interband_ε2_from_800_to_2500_nm": 25}, "structure": {"cell": {"a": 3.117, "b": 10.381, "c": 16.431}, "sites": [["Ti", "4a", 0, 0, 0], ["Ti", "4c", 0, 0.1359, 0.25], ["Ti", "8f", 0, 0.2739, 0.5773], ["Ti", "8f", 0, 0.4653, 0.1458], ["Al", "4c", 0, 0.8397, 0.25], ["C", "8f", 0, 0.0906, 0.1209], ["C", "8f", 0, 0.361, 0.0396]], "relaxed_in": "r²SCAN", "starting_structure": "a calculated one from the Alexandria database"}, "ground_state": {"method": "r²SCAN", "program": "dft", "energy_above_hull_meV_per_atom": 54, "magnetic_order": "none"}, "notes_on_the_results": {"notes": ["The free electrons' plasma energy is 3.11 eV (3.9 along a, 2.8 along b and 2.4 along c). The plasmon is given for light polarised along a, where the crystal conducts best. That polarisation's ε₁ first rises through zero at 0.83 eV, but with an ε₂ of 24 that is too damped to count as a plasmon. The lowest zero that is sharp, or has little loss, is the plasmon at 20.88 eV.", "For light polarised along a, the ε₂ of the transitions between bands is already over 1 at 0.3 eV, the lowest energy that is looked at, so no onset is given. A clear window, in which it stays under 1 just above the plasmon, is looked for only where the plasmon lies under 5 eV.", "At 633 nm, depending on the polarisation, it reflects 46% along a, 47% along b and 51% along c, a contrast of 5 points.", "The absorption of a small sphere of it in water has no strong, clear peak between 0.5 and 5 eV, but rises to 45 μm² per μm³ by 5 eV. The sphere's plasmon needs ε₁ near −3.5 and a small ε₂.", "From 4.94 eV to 5.94 eV, ε₁ is negative for one polarisation and positive for another, and that is the widest of several such stretches. But to count as hyperbolic it has to be larger in size than ε₂ in both, and no such range is 0.05 eV wide. Within that stretch it comes nearest at 5.48 eV, where ε is 1.2 + 9.1i along a, 0.26 + 8.6i along b and −1.8 + 10i along c."]}, "run_times": {"this_property": ["r²SCAN single point with independent-particle optics (22 atoms, 300 k-points, 145 empty bands): 19 min on 16 vCPUs (AMD EPYC)."]}}